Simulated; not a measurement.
{"material": "Rh on CdSe(000-1)", "family": "semiconductors under one contact", "design": {"semiconductor": "CdSe", "face": "(000-1)", "contact": "Rh"}, "name": "Rh on CdSe(000-1)", "semiconductor": "CdSe", "semiconductor_face": "(000-1)", "contact": "Rh", "contact_structure": "fcc", "contact_space_group": "Fm-3m", "spin": "none, so any magnetic order is left out", "terminating_element": null, "segregated_element": null, "method": "Periodic cells of alternating semiconductor and contact, each with two interfaces and its own orientation of the contact, which takes the strain. The learned potential PET-MAD chose each cell's endings and arrangement. Our DFT code then relaxed all but the semiconductor's middle in r²SCAN (PAW, 480 eV). A barrier joins r²SCAN's Fermi level to the bulk's HSE06 band edges through the electrostatic potential in that middle, with spin–orbit coupling in the valence edge. It is the named face's, and the interface energy is the mean of that face's and the opposite one's. The interface energy is against the bulk semiconductor and the strained contact, whose strain energy is the learned potential's, at the chemical potentials given, which are in the middle of any range that is left free, and against the pure element for any added atoms. That with no reservoir has each cell at the potentials that favour it least, of those that the two crystals allow. A relaxation has settled once its forces are under 0.12 eV/Å and the next step promises under 0.03 eV, or once they are under 0.35 eV/Å and two steps have gained under 0.03 eV.", "check_against_measurements": {"summary": "The calculated electron barriers were compared with 84 published values, for cleanly laid metals and a few silicides on 16 semiconductors, and their difference between two semiconductors under one contact was 0.42 eV off (root mean square), or 0.38 eV without two partly finished cases. Diamond, SiC, GaN and ZnO were then set aside, as their barriers had been 0.6 to 1.2 eV off in separate checks of changing the contact, and on the other eleven it was 0.30 eV off, against 0.58 eV for predicting none, with barriers that were 0.16 eV too low on average, and nearly 0.4 eV on ZnS, ZnTe and CdTe. The difference between two contacts on one III–V crystal was worse than predicting none, and so was that between two nitrides or other such compounds on Si or Ge. On Ge, counting a later comparison, six of the seven contacts that were calculated under 0.35 eV measure 0.49 to 0.60. The ordered alloys, InAs, GaSb, AlSb, AlP, BP, BAs, BeTe, CdSe, the polar faces of CdS, compound contacts on any of these but Si and Ge, hole barriers, interface energies and the effect of changing the face are unchecked.", "properties": {"electron barrier": {"bar": "missed, with an error in a change of 0.42 eV, against a bar of 0.40 and 1.50 for predicting no change, once two partly finished cases are counted", "least_change_taken_as_resolved": "0.45 eV"}}, "failed": {"a barrier's change between two contacts on one III–V crystal": "an error in a change of 0.22 eV, against a bar of 0.40 and 0.17 for predicting no change", "a barrier's change between two nitrides or other such compounds on Si or Ge": "an error in a change of 0.36 eV, against a bar of 0.40 and 0.26 for predicting no change"}}, "notes": ["on this polar face the barrier is rough, as the potential's slope in the semiconductor's middle is followed in a straight line to the face", "every interface is clean and at 0 K; the search lets the outer 3 to 4 Å of each crystal mix, which for a reactive metal can take up most or all of the contact, as that may be only 11 Å thick", "the search is short and can miss the lowest arrangement, and the barriers have no image lowering or band bending", "the k-mesh is shifted to leave out the zone's centre, so states at a band's very edge aren't sampled; a negative barrier means that the Fermi level lies in the band, and its size is rough", "VASP supplied the band edges' small steps from the k-mesh to the true extrema, and the spin–orbit shift", "the search could add or remove outer atoms, so the element that meets the contact needn't be the one that usually ends this face"], "caution": "Some of these results are doubtful; see the notes after them.", "electron_barrier_eV": 0.24, "hole_barrier_eV": 1.17, "hse06_band_gap_eV": 1.41, "interface_energy_J_per_m2": 1.08, "interface_energy_with_no_reservoir_J_per_m2": 1.49, "values_are": "means over the cells", "cells_without_a_result": 0, "barrier_standard_error_eV": 0.11, "barrier_standard_error_is": "from these cells' scatter", "chemical_potentials_against_the_elements_eV": {"Cd": -0.76, "Se": -0.76, "Rh": 0.0}, "cells": [{"contact_face": "(110)", "contact_strains_percent": [1.1, -0.9], "area_angstrom2": 81.8, "formula": "Cd34Rh79Se40", "electron_barrier_eV": 0.37, "hole_barrier_eV": 1.04, "interface_energy_J_per_m2": 1.02, "rough_electron_barrier_at_the_opposite_face_eV": 0.37, "depth_of_the_deepest_atom_whose_bonding_differs_from_the_bulks_angstrom": 3.6, "k_mesh": [4, 4, 1], "largest_force_eV_per_angstrom": 0.085, "relaxation_settled": true, "thickest_mixed_layer_angstrom": 0.0, "contact_atoms": 79, "contact_atoms_over_3.6_angstrom_from_the_semiconductors": 48, "structure_from_the_learned_potential": {"lattice_angstrom": [[6.519, 3.764, 0.0], [-8.692, 7.528, 0.0], [3.016, -4.411, 38.328]], "species": ["Rh", "Rh", "Rh", "Rh", "Rh", "Rh", "Rh", "Rh", "Rh", "Rh", "Rh", "Rh", "Rh", "Rh", "Rh", "Rh", "Rh", "Rh", "Rh", "Rh", "Rh", "Rh", "Rh", "Se", "Se", "Se", "Se", "Se", "Se", "Cd", "Cd", "Cd", "Cd", "Cd", "Se", "Se", "Se", "Se", "Se", "Cd", "Cd", "Cd", "Cd", "Cd", "Se", "Se", "Se", "Se", "Se", "Cd", "Cd", "Cd", "Cd", "Cd", "Se", "Se", "Se", "Se", "Se", "Cd", "Cd", "Cd", "Cd", "Cd", "Se", "Se", "Se", "Se", "Se", "Cd", "Cd", "Cd", "Cd", "Cd", "Se", "Se", "Se", "Se", "Se", "Cd", "Cd", "Cd", "Cd", "Cd", "Se", "Se", "Se", "Se", "Se", "Cd", "Cd", "Cd", "Cd", "Se", "Se", "Se", "Se", "Rh", "Rh", "Rh", "Rh", "Rh", "Rh", "Rh", "Rh", "Rh", "Rh", "Rh", "Rh", "Rh", "Rh", "Rh", "Rh", "Rh", "Rh", "Rh", "Rh", "Rh", "Rh", "Rh", "Rh", "Rh", "Rh", "Rh", "Rh", "Rh", "Rh", "Rh", "Rh", "Rh", "Rh", "Rh", "Rh", "Rh", "Rh", "Rh", "Rh", "Rh", "Rh", "Rh", "Rh", "Rh", "Rh", "Rh", "Rh", "Rh", "Rh", "Rh", "Rh", "Rh", "Rh", "Rh", "Rh"], "cartesian_positions_angstrom": [[-0.939, 8.567, -15.264], [-4.218, 6.727, -15.297], [0.387, 6.271, -15.252], [-2.844, 4.348, -15.297], [-5.598, 9.074, -15.291], [-1.502, 1.979, -15.285], [1.746, 3.917, -15.248], [-2.296, 10.92, -15.253], [-5.095, 4.636, -13.968], [0.804, 1.76, -13.973], [4.056, 3.647, -13.973], [-3.275, 8.853, -13.97], [-0.534, 4.102, -13.965], [-1.945, 6.455, -13.945], [-6.528, 6.923, -13.931], [2.689, 6.013, -13.927], [-5.615, 9.088, -12.582], [-1.492, 1.948, -12.58], [-2.823, 4.315, -12.479], [-4.233, 6.757, -12.476], [1.69, 4.038, -12.244], [-2.203, 10.788, -12.243], [-0.188, 7.435, -12.054], [-2.456, 8.256, -11.808], [-0.623, 5.072, -11.786], [-6.392, 6.071, -11.637], [2.047, 6.525, -11.62], [4.098, 3.564, -11.517], [0.757, 1.812, -11.514], [-4.429, 7.457, -9.591], [-2.285, 3.747, -9.578], [-2.144, 11.209, -9.228], [2.11, 3.842, -9.217], [-0.043, 7.515, -9.209], [2.219, 1.257, -8.44], [-4.361, 5.023, -8.448], [-2.282, 8.714, -8.401], [4.365, 5.072, -8.438], [-0.119, 4.976, -8.396], [2.173, 1.255, -5.757], [-4.346, 5.018, -5.757], [-2.173, 8.782, -5.757], [4.346, 5.018, -5.757], [0.0, 5.018, -5.757], [-4.346, 7.528, -4.877], [-2.173, 3.764, -4.877], [0.0, 7.528, -4.877], [0.0, 0.0, -4.877], [2.173, 3.764, -4.877], [-4.346, 7.528, -2.212], [-2.173, 3.764, -2.212], [0.0, 7.528, -2.212], [0.0, 0.0, -2.212], [2.173, 3.764, -2.212], [2.173, 1.255, -1.332], [-4.346, 5.018, -1.332], [-2.173, 8.782, -1.332], [4.346, 5.018, -1.332], [0.0, 5.018, -1.332], [2.173, 1.255, 1.332], [-4.346, 5.018, 1.332], [-2.173, 8.782, 1.332], [4.346, 5.018, 1.332], [0.0, 5.018, 1.332], [-4.346, 7.528, 2.212], [-2.173, 3.764, 2.212], [0.0, 7.528, 2.212], [0.0, 0.0, 2.212], [2.173, 3.764, 2.212], [-4.346, 7.528, 4.877], [-2.173, 3.764, 4.877], [0.0, 7.528, 4.877], [0.0, 0.0, 4.877], [2.173, 3.764, 4.877], [2.173, 1.255, 5.757], [-4.346, 5.018, 5.757], [-2.173, 8.782, 5.757], [4.346, 5.018, 5.757], [0.0, 5.018, 5.757], [2.252, 1.205, 8.411], [-4.405, 5.112, 8.389], [-2.216, 8.669, 8.434], [4.323, 5.042, 8.436], [0.0, 5.025, 8.381], [-4.356, 7.525, 9.389], [0.007, -0.027, 9.24], [2.157, 3.758, 9.301], [-2.217, 3.842, 9.292], [0.054, 7.47, 9.363], [-2.534, 4.57, 11.811], [0.648, 6.61, 11.866], [-8.553, 7.486, 11.829], [2.015, 4.244, 11.893], [-3.836, 6.865, 12.554], [3.364, 1.922, 12.548], [-0.683, 8.943, 12.558], [-1.183, 2.277, 12.572], [-6.206, 7.27, 13.537], [-3.003, 9.114, 13.54], [-0.242, 4.441, 13.612], [4.349, 3.96, 13.596], [1.104, 2.081, 13.598], [2.975, 6.296, 13.612], [-4.848, 4.865, 13.622], [-1.607, 6.734, 13.629], [0.711, 6.513, 14.974], [-2.558, 4.641, 14.973], [-8.535, 7.468, 14.973], [2.039, 4.208, 14.997], [-5.286, 9.374, 15.026], [-0.664, 8.889, 15.026], [-1.21, 2.308, 15.041], [-3.912, 6.987, 15.056], [-6.234, 7.24, 16.324], [-2.967, 9.126, 16.326], [-4.86, 4.884, 16.334], [4.364, 3.954, 16.331], [1.1, 2.068, 16.332], [-1.613, 6.758, 16.335], [-0.246, 4.42, 16.338], [3.002, 6.294, 16.339], [2.059, 4.174, 17.692], [-1.204, 2.301, 17.692], [0.696, 6.538, 17.671], [-2.561, 4.65, 17.671], [-0.661, 8.885, 17.683], [-3.924, 7.011, 17.709], [-8.538, 7.475, 17.672], [-5.278, 9.357, 17.696], [-0.255, 4.417, 19.011], [3.008, 6.299, 19.011], [-1.611, 6.771, 19.002], [-4.874, 4.888, 19.003], [-2.967, 9.122, 19.002], [-6.23, 7.237, 19.001], [4.367, 3.949, 19.015], [1.102, 2.063, 19.014], [-2.564, 4.651, 20.362], [0.698, 6.538, 20.351], [-3.917, 7.005, 20.375], [-0.664, 8.885, 20.381], [-5.276, 9.357, 20.376], [-8.535, 7.471, 20.353], [2.059, 4.18, 20.356], [-1.205, 2.303, 20.373], [-4.877, 4.887, 21.693], [-1.612, 6.762, 21.693], [-6.22, 7.245, 21.697], [-2.978, 9.119, 21.714], [1.107, 2.064, 21.714], [4.373, 3.95, 21.713], [-0.241, 4.424, 21.696], [2.998, 6.292, 21.713]]}, "structure_relaxed_in_r2scan": {"lattice_angstrom": [[6.519, 3.764, 0.0], [-8.692, 7.528, 0.0], [3.01, -4.409, 38.33]], "species": ["Rh", "Rh", "Rh", "Rh", "Rh", "Rh", "Rh", "Rh", "Rh", "Rh", "Rh", "Rh", "Rh", "Rh", "Rh", "Rh", "Rh", "Rh", "Rh", "Rh", "Rh", "Rh", "Rh", "Se", "Se", "Se", "Se", "Se", "Se", "Cd", "Cd", "Cd", "Cd", "Cd", "Se", "Se", "Se", "Se", "Se", "Cd", "Cd", "Cd", "Cd", "Cd", "Se", "Se", "Se", "Se", "Se", "Cd", "Cd", "Cd", "Cd", "Cd", "Se", "Se", "Se", "Se", "Se", "Cd", "Cd", "Cd", "Cd", "Cd", "Se", "Se", "Se", "Se", "Se", "Cd", "Cd", "Cd", "Cd", "Cd", "Se", "Se", "Se", "Se", "Se", "Cd", "Cd", "Cd", "Cd", "Cd", "Se", "Se", "Se", "Se", "Se", "Cd", "Cd", "Cd", "Cd", "Se", "Se", "Se", "Se", "Rh", "Rh", "Rh", "Rh", "Rh", "Rh", "Rh", "Rh", "Rh", "Rh", "Rh", "Rh", "Rh", "Rh", "Rh", "Rh", "Rh", "Rh", "Rh", "Rh", "Rh", "Rh", "Rh", "Rh", "Rh", "Rh", "Rh", "Rh", "Rh", "Rh", "Rh", "Rh", "Rh", "Rh", "Rh", "Rh", "Rh", "Rh", "Rh", "Rh", "Rh", "Rh", "Rh", "Rh", "Rh", "Rh", "Rh", "Rh", "Rh", "Rh", "Rh", "Rh", "Rh", "Rh", "Rh", "Rh"], "cartesian_positions_angstrom": [[-0.941, 8.572, -15.294], [-4.209, 6.718, -15.284], [0.392, 6.257, -15.291], [-2.854, 4.355, -15.285], [-5.592, 9.08, -15.3], [-1.499, 1.978, -15.295], [1.744, 3.926, -15.298], [-2.291, 10.909, -15.296], [-5.136, 4.612, -13.938], [0.808, 1.766, -13.996], [4.058, 3.643, -13.992], [-3.271, 8.841, -13.96], [-0.548, 4.106, -13.963], [-1.915, 6.471, -13.91], [-6.527, 6.939, -13.934], [2.706, 6.013, -13.93], [-5.611, 9.091, -12.632], [-1.481, 1.945, -12.628], [-2.829, 4.334, -12.483], [-4.214, 6.736, -12.496], [1.713, 4.0, -12.29], [-2.226, 10.827, -12.285], [-0.195, 7.429, -11.987], [-2.461, 8.257, -11.791], [-0.618, 5.06, -11.776], [-6.387, 6.067, -11.665], [2.05, 6.518, -11.637], [4.099, 3.55, -11.523], [0.756, 1.812, -11.522], [-4.428, 7.452, -9.607], [-2.291, 3.747, -9.597], [-2.146, 11.206, -9.26], [2.111, 3.841, -9.24], [-0.042, 7.514, -9.202], [2.222, 1.252, -8.43], [-4.35, 5.03, -8.434], [-2.285, 8.72, -8.386], [4.367, 5.076, -8.428], [-0.116, 4.967, -8.383], [2.173, 1.255, -5.757], [-4.346, 5.018, -5.757], [-2.173, 8.782, -5.757], [4.346, 5.018, -5.757], [0.0, 5.018, -5.757], [-4.346, 7.528, -4.877], [-2.173, 3.764, -4.877], [0.0, 7.528, -4.877], [0.0, 0.0, -4.877], [2.173, 3.764, -4.877], [-4.346, 7.528, -2.212], [-2.173, 3.764, -2.212], [0.0, 7.528, -2.212], [0.0, 0.0, -2.212], [2.173, 3.764, -2.212], [2.173, 1.255, -1.332], [-4.346, 5.018, -1.332], [-2.173, 8.782, -1.332], [4.346, 5.018, -1.332], [0.0, 5.018, -1.332], [2.173, 1.255, 1.332], [-4.346, 5.018, 1.332], [-2.173, 8.782, 1.332], [4.346, 5.018, 1.332], [0.0, 5.018, 1.332], [-4.346, 7.528, 2.212], [-2.173, 3.764, 2.212], [0.0, 7.528, 2.212], [0.0, 0.0, 2.212], [2.173, 3.764, 2.212], [-4.346, 7.528, 4.877], [-2.173, 3.764, 4.877], [0.0, 7.528, 4.877], [0.0, 0.0, 4.877], [2.173, 3.764, 4.877], [2.173, 1.255, 5.757], [-4.346, 5.018, 5.757], [-2.173, 8.782, 5.757], [4.346, 5.018, 5.757], [0.0, 5.018, 5.757], [2.251, 1.216, 8.419], [-4.405, 5.115, 8.394], [-2.212, 8.679, 8.442], [4.329, 5.057, 8.443], [-0.004, 5.035, 8.384], [-4.356, 7.531, 9.38], [0.009, -0.018, 9.253], [2.159, 3.77, 9.294], [-2.216, 3.85, 9.29], [0.049, 7.481, 9.358], [-2.522, 4.561, 11.828], [0.649, 6.619, 11.88], [-8.549, 7.477, 11.856], [2.013, 4.245, 11.9], [-3.827, 6.837, 12.541], [3.356, 1.935, 12.526], [-0.694, 8.947, 12.582], [-1.183, 2.263, 12.574], [-6.207, 7.267, 13.545], [-3.007, 9.112, 13.551], [-0.232, 4.447, 13.598], [4.343, 3.957, 13.597], [1.104, 2.084, 13.592], [2.963, 6.29, 13.598], [-4.844, 4.856, 13.633], [-1.608, 6.721, 13.639], [0.704, 6.517, 14.963], [-2.553, 4.63, 14.96], [-8.539, 7.473, 14.958], [2.038, 4.198, 14.988], [-5.294, 9.383, 15.036], [-0.664, 8.892, 15.044], [-1.21, 2.302, 15.04], [-3.912, 6.984, 15.048], [-6.229, 7.238, 16.341], [-2.973, 9.121, 16.341], [-4.869, 4.881, 16.349], [4.364, 3.95, 16.347], [1.094, 2.059, 16.351], [-1.608, 6.763, 16.348], [-0.249, 4.41, 16.355], [3.006, 6.292, 16.352], [2.058, 4.172, 17.698], [-1.205, 2.292, 17.702], [0.698, 6.528, 17.671], [-2.566, 4.657, 17.669], [-0.664, 8.891, 17.703], [-3.921, 7.004, 17.719], [-8.538, 7.469, 17.69], [-5.282, 9.358, 17.7], [-0.261, 4.414, 19.019], [3.011, 6.3, 19.02], [-1.613, 6.769, 19.01], [-4.873, 4.881, 19.011], [-2.963, 9.119, 19.008], [-6.235, 7.232, 19.012], [4.367, 3.952, 19.026], [1.095, 2.062, 19.025], [-2.565, 4.646, 20.362], [0.695, 6.535, 20.342], [-3.924, 7.008, 20.367], [-0.665, 8.89, 20.383], [-5.281, 9.356, 20.356], [-8.538, 7.474, 20.364], [2.057, 4.176, 20.348], [-1.204, 2.295, 20.385], [-4.879, 4.884, 21.683], [-1.606, 6.762, 21.683], [-6.228, 7.248, 21.69], [-2.974, 9.128, 21.702], [1.103, 2.07, 21.71], [4.366, 3.944, 21.71], [-0.243, 4.416, 21.682], [3.005, 6.285, 21.699]]}}, {"contact_face": "(110)", "contact_strains_percent": [-0.9, -2.9], "area_angstrom2": 98.1, "formula": "Cd41Rh99Se49", "electron_barrier_eV": 0.47, "hole_barrier_eV": 0.94, "interface_energy_J_per_m2": 1.09, "rough_electron_barrier_at_the_opposite_face_eV": 0.0, "depth_of_the_deepest_atom_whose_bonding_differs_from_the_bulks_angstrom": 4.4, "k_mesh": [4, 2, 1], "largest_force_eV_per_angstrom": 0.08, "relaxation_settled": true, "thickest_mixed_layer_angstrom": 0.7, "contact_atoms": 99, "contact_atoms_over_3.6_angstrom_from_the_semiconductors": 61, "structure_from_the_learned_potential": {"lattice_angstrom": [[-4.346, 7.528, 0.0], [-8.692, -7.528, 0.0], [-0.87, -0.647, 38.941]], "species": ["Rh", "Rh", "Rh", "Rh", "Rh", "Rh", "Rh", "Rh", "Rh", "Rh", "Rh", "Rh", "Rh", "Rh", "Rh", "Rh", "Rh", "Rh", "Rh", "Rh", "Rh", "Rh", "Rh", "Rh", "Rh", "Rh", "Rh", "Rh", "Se", "Se", "Se", "Se", "Se", "Se", "Se", "Rh", "Cd", "Cd", "Cd", "Cd", "Cd", "Cd", "Se", "Se", "Se", "Se", "Se", "Se", "Cd", "Cd", "Cd", "Cd", "Cd", "Cd", "Se", "Se", "Se", "Se", "Se", "Se", "Cd", "Cd", "Cd", "Cd", "Cd", "Cd", "Se", "Se", "Se", "Se", "Se", "Se", "Cd", "Cd", "Cd", "Cd", "Cd", "Cd", "Se", "Se", "Se", "Se", "Se", "Se", "Cd", "Cd", "Cd", "Cd", "Cd", "Cd", "Se", "Se", "Se", "Se", "Se", "Se", "Cd", "Cd", "Cd", "Cd", "Cd", "Cd", "Se", "Se", "Se", "Se", "Se", "Se", "Cd", "Cd", "Cd", "Se", "Se", "Cd", "Cd", "Se", "Se", "Se", "Se", "Rh", "Rh", "Rh", "Rh", "Rh", "Rh", "Rh", "Rh", "Rh", "Rh", "Rh", "Rh", "Rh", "Rh", "Rh", "Rh", "Rh", "Rh", "Rh", "Rh", "Rh", "Rh", "Rh", "Rh", "Rh", "Rh", "Rh", "Rh", "Rh", "Rh", "Rh", "Rh", "Rh", "Rh", "Rh", "Rh", "Rh", "Rh", "Rh", "Rh", "Rh", "Rh", "Rh", "Rh", "Rh", "Rh", "Rh", "Rh", "Rh", "Rh", "Rh", "Rh", "Rh", "Rh", "Rh", "Rh", "Rh", "Rh", "Rh", "Rh", "Rh", "Rh", "Rh", "Rh", "Rh", "Rh", "Rh", "Rh", "Rh", "Rh"], "cartesian_positions_angstrom": [[-9.31, -5.89, -15.44], [-2.813, -1.384, -15.402], [-7.12, -2.871, -15.393], [-4.972, 4.638, -15.407], [-9.3, -1.366, -15.398], [-7.136, 1.63, -15.388], [-9.316, 3.129, -15.394], [-4.968, 0.142, -15.393], [-2.776, 3.149, -15.394], [-11.501, 0.126, -15.389], [-9.321, 0.898, -14.084], [-11.484, -2.126, -14.072], [-4.969, 6.892, -14.07], [-4.956, 2.364, -14.07], [-9.306, -3.618, -14.057], [-2.779, 0.918, -14.057], [-7.124, 3.838, -14.04], [-7.163, -5.169, -14.045], [-7.144, -0.575, -14.014], [-4.973, -2.127, -13.968], [-2.782, -1.403, -12.638], [-9.367, -1.306, -12.643], [-9.35, 3.089, -12.651], [-4.907, 4.581, -12.636], [-4.926, 0.185, -12.601], [-7.16, -2.874, -12.564], [-2.327, 2.939, -12.244], [-12.051, 0.398, -12.198], [-1.514, 0.472, -11.997], [-8.512, -4.716, -11.961], [-9.787, 0.959, -11.596], [-11.495, -2.077, -11.596], [-7.325, 3.941, -11.554], [-4.535, 2.336, -11.533], [-6.942, -0.678, -11.511], [-4.946, -2.141, -11.224], [-6.611, -3.718, -9.656], [-4.119, -0.002, -9.631], [-12.814, -0.028, -9.448], [-2.146, 3.56, -9.4], [-8.685, 0.031, -8.991], [-6.483, 3.73, -8.795], [-10.848, 1.42, -8.391], [-4.398, -2.489, -8.505], [-8.74, -2.551, -8.464], [-6.369, 1.156, -8.407], [-4.238, 5.002, -8.419], [-2.039, 1.104, -8.444], [-10.865, 1.255, -5.757], [-4.346, -2.509, -5.757], [-8.692, -2.509, -5.757], [-6.519, 1.255, -5.757], [-4.346, 5.018, -5.757], [-2.173, 1.255, -5.757], [-8.692, 0.0, -4.877], [-6.519, 3.764, -4.877], [-6.519, -3.764, -4.877], [-4.346, 0.0, -4.877], [-10.865, -3.764, -4.877], [0.0, 0.0, -4.877], [-8.692, 0.0, -2.212], [-6.519, 3.764, -2.212], [-6.519, -3.764, -2.212], [-4.346, 0.0, -2.212], [-10.865, -3.764, -2.212], [0.0, 0.0, -2.212], [-10.865, 1.255, -1.332], [-4.346, -2.509, -1.332], [-8.692, -2.509, -1.332], [-6.519, 1.255, -1.332], [-4.346, 5.018, -1.332], [-2.173, 1.255, -1.332], [-10.865, 1.255, 1.332], [-4.346, -2.509, 1.332], [-8.692, -2.509, 1.332], [-6.519, 1.255, 1.332], [-4.346, 5.018, 1.332], [-2.173, 1.255, 1.332], [-8.692, 0.0, 2.212], [-6.519, 3.764, 2.212], [-6.519, -3.764, 2.212], [-4.346, 0.0, 2.212], [-10.865, -3.764, 2.212], [0.0, 0.0, 2.212], [-8.692, 0.0, 4.877], [-6.519, 3.764, 4.877], [-6.519, -3.764, 4.877], [-4.346, 0.0, 4.877], [-10.865, -3.764, 4.877], [0.0, 0.0, 4.877], [-10.865, 1.255, 5.757], [-4.346, -2.509, 5.757], [-8.692, -2.509, 5.757], [-6.519, 1.255, 5.757], [-4.346, 5.018, 5.757], [-2.173, 1.255, 5.757], [-10.706, 1.366, 8.357], [-4.539, -2.568, 8.398], [-8.747, -2.574, 8.53], [-6.6, 1.16, 8.364], [-4.249, 4.963, 8.42], [-2.104, 1.372, 8.424], [-6.585, 3.738, 9.054], [-4.323, -0.004, 9.157], [-6.575, -3.8, 9.423], [-12.898, 0.04, 9.156], [-2.28, 3.688, 9.663], [-8.702, 0.036, 9.547], [-11.859, 0.148, 11.568], [-6.517, 3.227, 11.582], [-5.119, 0.249, 11.613], [-6.908, -1.826, 11.953], [-4.731, 5.353, 11.973], [-8.047, 0.82, 12.189], [-3.616, 2.712, 12.198], [-1.417, 1.04, 12.794], [-6.008, -4.974, 12.868], [-3.644, -2.02, 12.864], [-10.114, -2.118, 12.879], [-10.229, 0.201, 13.816], [-5.82, -2.719, 13.886], [-5.826, 1.75, 13.878], [-5.835, 6.25, 13.917], [-8.018, 3.226, 13.904], [-8.041, -5.813, 13.94], [-3.646, 0.266, 13.966], [-8.045, -1.311, 14.006], [-10.189, -4.305, 14.013], [-3.612, 4.81, 14.034], [-5.838, 3.985, 15.303], [-5.833, -0.483, 15.31], [-7.989, 0.983, 15.309], [-3.694, 2.499, 15.346], [-10.194, 2.475, 15.358], [-8.011, -3.548, 15.4], [-12.351, -0.485, 15.405], [-3.666, -2.021, 15.428], [-10.178, -2.014, 15.442], [-1.493, 0.984, 15.449], [-5.842, 1.746, 16.668], [-5.838, -2.761, 16.696], [-5.838, 6.234, 16.714], [-8.001, -1.273, 16.714], [-3.673, 4.766, 16.719], [-8.008, 3.236, 16.703], [-10.159, 0.261, 16.719], [-8.004, -5.781, 16.734], [-3.676, 0.242, 16.736], [-10.202, -4.289, 16.758], [-10.184, -2.013, 18.106], [-12.359, -0.518, 18.108], [-5.841, 3.992, 18.084], [-8.008, 0.988, 18.086], [-1.497, 0.981, 18.11], [-3.664, -2.026, 18.103], [-10.176, 2.506, 18.09], [-3.677, 2.495, 18.098], [-5.839, -0.515, 18.078], [-8.004, -3.517, 18.101], [-3.664, 4.754, 19.456], [-5.841, 6.247, 19.458], [-8.01, 3.25, 19.44], [-10.179, 0.248, 19.446], [-3.671, 0.228, 19.454], [-5.837, -2.771, 19.451], [-8.004, -5.778, 19.446], [-5.84, 1.738, 19.444], [-8.013, -1.271, 19.457], [-10.185, -4.278, 19.45], [-5.842, 3.991, 20.821], [-3.669, -2.028, 20.825], [-10.183, 2.501, 20.826], [-12.355, -0.512, 20.799], [-5.839, -0.518, 20.81], [-8.009, -3.524, 20.814], [-1.491, 0.988, 20.805], [-8.01, 0.99, 20.791], [-10.18, -2.016, 20.833], [-3.665, 2.493, 20.798], [-8.022, 3.244, 22.182], [-5.839, -2.773, 22.192], [-8.008, -5.781, 22.186], [-5.83, 6.259, 22.174], [-7.999, -1.27, 22.184], [-10.19, -4.282, 22.177], [-3.668, 0.234, 22.181], [-10.17, 0.239, 22.167], [-3.662, 4.755, 22.162], [-5.85, 1.739, 22.173]]}, "structure_relaxed_in_r2scan": {"lattice_angstrom": [[-4.346, 7.528, 0.0], [-8.692, -7.528, 0.0], [-0.875, -0.646, 38.942]], "species": ["Rh", "Rh", "Rh", "Rh", "Rh", "Rh", "Rh", "Rh", "Rh", "Rh", "Rh", "Rh", "Rh", "Rh", "Rh", "Rh", "Rh", "Rh", "Rh", "Rh", "Rh", "Rh", "Rh", "Rh", "Rh", "Rh", "Rh", "Rh", "Se", "Se", "Se", "Se", "Se", "Se", "Se", "Rh", "Cd", "Cd", "Cd", "Cd", "Cd", "Cd", "Se", "Se", "Se", "Se", "Se", "Se", "Cd", "Cd", "Cd", "Cd", "Cd", "Cd", "Se", "Se", "Se", "Se", "Se", "Se", "Cd", "Cd", "Cd", "Cd", "Cd", "Cd", "Se", "Se", "Se", "Se", "Se", "Se", "Cd", "Cd", "Cd", "Cd", "Cd", "Cd", "Se", "Se", "Se", "Se", "Se", "Se", "Cd", "Cd", "Cd", "Cd", "Cd", "Cd", "Se", "Se", "Se", "Se", "Se", "Se", "Cd", "Cd", "Cd", "Cd", "Cd", "Cd", "Se", "Se", "Se", "Se", "Se", "Se", "Cd", "Cd", "Cd", "Se", "Se", "Cd", "Cd", "Se", "Se", "Se", "Se", "Rh", "Rh", "Rh", "Rh", "Rh", "Rh", "Rh", "Rh", "Rh", "Rh", "Rh", "Rh", "Rh", "Rh", "Rh", "Rh", "Rh", "Rh", "Rh", "Rh", "Rh", "Rh", "Rh", "Rh", "Rh", "Rh", "Rh", "Rh", "Rh", "Rh", "Rh", "Rh", "Rh", "Rh", "Rh", "Rh", "Rh", "Rh", "Rh", "Rh", "Rh", "Rh", "Rh", "Rh", "Rh", "Rh", "Rh", "Rh", "Rh", "Rh", "Rh", "Rh", "Rh", "Rh", "Rh", "Rh", "Rh", "Rh", "Rh", "Rh", "Rh", "Rh", "Rh", "Rh", "Rh", "Rh", "Rh", "Rh", "Rh", "Rh"], "cartesian_positions_angstrom": [[-9.306, -5.893, -15.438], [-2.79, -1.372, -15.424], [-7.138, -2.889, -15.414], [-4.947, 4.647, -15.391], [-9.316, -1.373, -15.377], [-7.132, 1.632, -15.412], [-9.318, 3.129, -15.401], [-4.953, 0.137, -15.397], [-2.762, 3.14, -15.429], [-11.503, 0.133, -15.426], [-9.318, 0.9, -14.102], [-11.476, -2.124, -14.084], [-4.965, 6.903, -14.05], [-4.946, 2.369, -14.113], [-9.309, -3.635, -14.025], [-2.764, 0.931, -14.032], [-7.118, 3.84, -14.059], [-7.164, -5.18, -14.033], [-7.149, -0.578, -14.04], [-4.974, -2.121, -13.99], [-2.794, -1.372, -12.681], [-9.354, -1.292, -12.647], [-9.322, 3.101, -12.684], [-4.903, 4.553, -12.653], [-4.938, 0.195, -12.63], [-7.145, -2.92, -12.612], [-2.367, 2.963, -12.214], [-12.045, 0.41, -12.162], [-1.511, 0.461, -11.955], [-8.529, -4.707, -11.91], [-9.779, 0.978, -11.611], [-11.499, -2.065, -11.604], [-7.296, 3.971, -11.579], [-4.549, 2.327, -11.527], [-6.966, -0.71, -11.555], [-4.951, -2.133, -11.278], [-6.581, -3.703, -9.687], [-4.131, -0.039, -9.653], [-12.802, -0.008, -9.433], [-2.169, 3.548, -9.405], [-8.69, 0.015, -9.015], [-6.485, 3.717, -8.822], [-10.836, 1.436, -8.37], [-4.392, -2.502, -8.454], [-8.737, -2.566, -8.459], [-6.373, 1.142, -8.398], [-4.252, 5.008, -8.404], [-2.053, 1.09, -8.426], [-10.865, 1.255, -5.757], [-4.346, -2.509, -5.757], [-8.692, -2.509, -5.757], [-6.519, 1.255, -5.757], [-4.346, 5.018, -5.757], [-2.173, 1.255, -5.757], [-8.692, 0.0, -4.877], [-6.519, 3.764, -4.877], [-6.519, -3.764, -4.877], [-4.346, 0.0, -4.877], [-10.865, -3.764, -4.877], [0.0, 0.0, -4.877], [-8.692, 0.0, -2.212], [-6.519, 3.764, -2.212], [-6.519, -3.764, -2.212], [-4.346, 0.0, -2.212], [-10.865, -3.764, -2.212], [0.0, 0.0, -2.212], [-10.865, 1.255, -1.332], [-4.346, -2.509, -1.332], [-8.692, -2.509, -1.332], [-6.519, 1.255, -1.332], [-4.346, 5.018, -1.332], [-2.173, 1.255, -1.332], [-10.865, 1.255, 1.332], [-4.346, -2.509, 1.332], [-8.692, -2.509, 1.332], [-6.519, 1.255, 1.332], [-4.346, 5.018, 1.332], [-2.173, 1.255, 1.332], [-8.692, 0.0, 2.212], [-6.519, 3.764, 2.212], [-6.519, -3.764, 2.212], [-4.346, 0.0, 2.212], [-10.865, -3.764, 2.212], [0.0, 0.0, 2.212], [-8.692, 0.0, 4.877], [-6.519, 3.764, 4.877], [-6.519, -3.764, 4.877], [-4.346, 0.0, 4.877], [-10.865, -3.764, 4.877], [0.0, 0.0, 4.877], [-10.865, 1.255, 5.757], [-4.346, -2.509, 5.757], [-8.692, -2.509, 5.757], [-6.519, 1.255, 5.757], [-4.346, 5.018, 5.757], [-2.173, 1.255, 5.757], [-10.714, 1.373, 8.364], [-4.533, -2.562, 8.41], [-8.739, -2.56, 8.532], [-6.605, 1.155, 8.37], [-4.252, 4.975, 8.438], [-2.104, 1.38, 8.43], [-6.584, 3.733, 9.045], [-4.32, 0.002, 9.138], [-6.579, -3.792, 9.413], [-12.909, 0.054, 9.151], [-2.254, 3.71, 9.618], [-8.717, 0.031, 9.521], [-11.884, 0.132, 11.589], [-6.536, 3.236, 11.594], [-5.105, 0.247, 11.616], [-6.898, -1.796, 11.936], [-4.732, 5.345, 11.96], [-8.033, 0.825, 12.202], [-3.635, 2.714, 12.217], [-1.428, 1.068, 12.834], [-5.988, -4.999, 12.863], [-3.649, -2.02, 12.909], [-10.113, -2.095, 12.918], [-10.228, 0.215, 13.818], [-5.851, -2.724, 13.905], [-5.821, 1.755, 13.882], [-5.815, 6.243, 13.937], [-8.025, 3.215, 13.93], [-8.036, -5.807, 13.941], [-3.641, 0.272, 13.977], [-8.032, -1.305, 14.033], [-10.19, -4.296, 14.012], [-3.624, 4.801, 14.052], [-5.838, 3.998, 15.338], [-5.829, -0.499, 15.334], [-7.983, 0.989, 15.304], [-3.7, 2.489, 15.355], [-10.198, 2.458, 15.402], [-8.005, -3.548, 15.368], [-12.352, -0.495, 15.391], [-3.667, -2.023, 15.436], [-10.175, -2.011, 15.462], [-1.483, 1.0, 15.453], [-5.848, 1.741, 16.675], [-5.845, -2.774, 16.709], [-5.836, 6.249, 16.731], [-8.007, -1.276, 16.726], [-3.663, 4.764, 16.728], [-8.014, 3.238, 16.732], [-10.166, 0.253, 16.755], [-8.008, -5.781, 16.756], [-3.667, 0.235, 16.755], [-10.197, -4.287, 16.779], [-10.182, -2.015, 18.115], [-12.362, -0.521, 18.115], [-5.839, 3.99, 18.082], [-8.003, 0.991, 18.095], [-1.497, 0.986, 18.12], [-3.667, -2.029, 18.114], [-10.176, 2.504, 18.101], [-3.675, 2.488, 18.102], [-5.836, -0.52, 18.076], [-8.004, -3.514, 18.109], [-3.666, 4.751, 19.447], [-5.845, 6.245, 19.458], [-8.01, 3.246, 19.448], [-10.174, 0.247, 19.454], [-3.673, 0.227, 19.466], [-5.839, -2.772, 19.458], [-8.0, -5.775, 19.452], [-5.838, 1.735, 19.442], [-8.008, -1.265, 19.456], [-10.182, -4.275, 19.47], [-5.843, 3.991, 20.817], [-3.667, -2.028, 20.822], [-10.184, 2.498, 20.832], [-12.35, -0.513, 20.789], [-5.836, -0.517, 20.811], [-8.01, -3.524, 20.813], [-1.491, 0.985, 20.802], [-8.009, 0.991, 20.794], [-10.173, -2.014, 20.838], [-3.667, 2.489, 20.793], [-8.017, 3.251, 22.184], [-5.841, -2.776, 22.201], [-8.014, -5.79, 22.179], [-5.829, 6.261, 22.17], [-8.0, -1.275, 22.188], [-10.191, -4.286, 22.177], [-3.662, 0.24, 22.181], [-10.17, 0.234, 22.167], [-3.659, 4.756, 22.159], [-5.847, 1.742, 22.163]]}}, {"contact_face": "(111)", "contact_strains_percent": [-1.8, -1.8], "area_angstrom2": 114.5, "formula": "Cd48Rh115Se55", "electron_barrier_eV": -0.02, "hole_barrier_eV": 1.44, "interface_energy_J_per_m2": 1.08, "rough_electron_barrier_at_the_opposite_face_eV": -0.51, "k_mesh": [4, 4, 1], "largest_force_eV_per_angstrom": 0.06, "relaxation_settled": true, "thickest_mixed_layer_angstrom": 0.4, "contact_atoms": 115, "contact_atoms_over_3.6_angstrom_from_the_semiconductors": 76, "structure_from_the_learned_potential": {"lattice_angstrom": [[8.692, 7.528, 0.0], [-10.865, 3.764, 0.0], [0.346, 3.033, 39.211]], "species": ["Rh", "Rh", "Rh", "Rh", "Rh", "Rh", "Rh", "Rh", "Rh", "Rh", "Rh", "Rh", "Rh", "Rh", "Rh", "Rh", "Rh", "Rh", "Rh", "Rh", "Rh", "Rh", "Rh", "Rh", "Rh", "Rh", "Rh", "Rh", "Rh", "Rh", "Rh", "Rh", "Rh", "Rh", "Rh", "Rh", "Rh", "Rh", "Se", "Se", "Se", "Se", "Se", "Se", "Se", "Cd", "Cd", "Cd", "Cd", "Cd", "Cd", "Cd", "Se", "Se", "Se", "Se", "Se", "Se", "Se", "Cd", "Cd", "Cd", "Cd", "Cd", "Cd", "Cd", "Se", "Se", "Se", "Se", "Se", "Se", "Se", "Cd", "Cd", "Cd", "Cd", "Cd", "Cd", "Cd", "Se", "Se", "Se", "Se", "Se", "Se", "Se", "Cd", "Cd", "Cd", "Cd", "Cd", "Cd", "Cd", "Se", "Se", "Se", "Se", "Se", "Se", "Se", "Cd", "Cd", "Cd", "Cd", "Cd", "Cd", "Cd", "Se", "Se", "Se", "Se", "Se", "Se", "Se", "Cd", "Cd", "Cd", "Cd", "Cd", "Cd", "Cd", "Se", "Se", "Se", "Se", "Se", "Se", "Se", "Cd", "Cd", "Cd", "Cd", "Cd", "Cd", "Rh", "Se", "Se", "Se", "Se", "Se", "Se", "Rh", "Rh", "Rh", "Rh", "Rh", "Rh", "Rh", "Rh", "Rh", "Rh", "Rh", "Rh", "Rh", "Rh", "Rh", "Rh", "Rh", "Rh", "Rh", "Rh", "Rh", "Rh", "Rh", "Rh", "Rh", "Rh", "Rh", "Rh", "Rh", "Rh", "Rh", "Rh", "Rh", "Rh", "Rh", "Rh", "Rh", "Rh", "Rh", "Rh", "Rh", "Rh", "Rh", "Rh", "Rh", "Rh", "Rh", "Rh", "Rh", "Rh", "Rh", "Rh", "Rh", "Rh", "Rh", "Rh", "Rh", "Rh", "Rh", "Rh", "Rh", "Rh", "Rh", "Rh", "Rh", "Rh", "Rh", "Rh", "Rh", "Rh", "Rh", "Rh", "Rh", "Rh", "Rh", "Rh"], "cartesian_positions_angstrom": [[-1.712, 3.898, -16.082], [2.744, 2.913, -16.075], [-5.596, 7.466, -16.079], [-6.169, 4.897, -16.073], [1.379, 7.27, -16.065], [-0.568, 9.055, -16.066], [-1.144, 6.478, -16.063], [-2.286, 1.327, -16.06], [0.234, 2.122, -16.065], [-8.693, 4.104, -16.055], [-2.527, 10.824, -16.041], [-3.651, 5.68, -16.055], [3.89, 8.083, -16.03], [0.805, 4.695, -16.05], [3.327, 5.489, -16.049], [5.848, 6.275, -16.035], [-4.239, 3.103, -16.038], [1.959, 9.848, -16.03], [-3.086, 8.272, -16.029], [-0.989, 10.504, -13.878], [-4.095, 7.109, -13.886], [-7.222, 3.766, -13.876], [-0.802, 1.022, -13.881], [5.415, 7.728, -13.866], [2.846, 6.911, -13.869], [-4.679, 4.585, -13.878], [-2.755, 2.76, -13.857], [2.279, 4.404, -13.846], [0.931, 8.737, -13.854], [4.804, 5.145, -13.866], [-1.606, 7.929, -13.848], [-2.18, 5.375, -13.845], [0.353, 6.127, -13.846], [-0.21, 3.567, -13.84], [1.712, 1.785, -13.835], [-6.625, 6.345, -13.828], [-5.248, 1.974, -13.47], [-3.523, 9.713, -13.459], [-1.741, 3.886, -11.99], [-0.093, 7.6, -11.975], [2.678, 2.973, -11.966], [-2.262, 11.107, -11.944], [4.011, 7.734, -11.94], [-5.833, 3.728, -11.926], [-4.708, 8.299, -11.912], [2.18, 3.709, -9.357], [-2.148, 3.803, -9.289], [-4.373, 7.593, -9.276], [0.008, 7.509, -9.275], [-6.478, 3.779, -9.257], [4.325, 7.551, -9.216], [-2.187, 11.266, -9.208], [-8.682, 4.979, -8.45], [4.291, 5.034, -8.446], [-4.309, 5.079, -8.468], [-2.167, 8.756, -8.432], [-2.181, 1.285, -8.464], [0.06, 5.002, -8.463], [2.146, 8.807, -8.432], [-8.692, 5.018, -5.757], [4.346, 5.018, -5.757], [-4.346, 5.018, -5.757], [-2.173, 8.782, -5.757], [-2.173, 1.255, -5.757], [0.0, 5.018, -5.757], [2.173, 8.782, -5.757], [-6.519, 3.764, -4.877], [-4.346, 7.528, -4.877], [-2.173, 3.764, -4.877], [0.0, 7.528, -4.877], [0.0, 0.0, -4.877], [2.173, 3.764, -4.877], [4.346, 7.528, -4.877], [-6.519, 3.764, -2.212], [-4.346, 7.528, -2.212], [-2.173, 3.764, -2.212], [0.0, 7.528, -2.212], [0.0, 0.0, -2.212], [2.173, 3.764, -2.212], [4.346, 7.528, -2.212], [-8.692, 5.018, -1.332], [4.346, 5.018, -1.332], [-4.346, 5.018, -1.332], [-2.173, 8.782, -1.332], [-2.173, 1.255, -1.332], [0.0, 5.018, -1.332], [2.173, 8.782, -1.332], [-8.692, 5.018, 1.332], [4.346, 5.018, 1.332], [-4.346, 5.018, 1.332], [-2.173, 8.782, 1.332], [-2.173, 1.255, 1.332], [0.0, 5.018, 1.332], [2.173, 8.782, 1.332], [-6.519, 3.764, 2.212], [-4.346, 7.528, 2.212], [-2.173, 3.764, 2.212], [0.0, 7.528, 2.212], [0.0, 0.0, 2.212], [2.173, 3.764, 2.212], [4.346, 7.528, 2.212], [-6.519, 3.764, 4.877], [-4.346, 7.528, 4.877], [-2.173, 3.764, 4.877], [0.0, 7.528, 4.877], [0.0, 0.0, 4.877], [2.173, 3.764, 4.877], [4.346, 7.528, 4.877], [-8.692, 5.018, 5.757], [4.346, 5.018, 5.757], [-4.346, 5.018, 5.757], [-2.173, 8.782, 5.757], [-2.173, 1.255, 5.757], [0.0, 5.018, 5.757], [2.173, 8.782, 5.757], [-8.669, 4.895, 8.424], [4.345, 5.092, 8.402], [-4.469, 4.94, 8.424], [-2.132, 8.744, 8.4], [-2.215, 1.344, 8.409], [0.092, 5.0, 8.407], [2.168, 8.748, 8.334], [-4.366, 7.506, 9.226], [0.047, 7.5, 9.299], [4.336, 7.604, 9.32], [8.598, 7.498, 9.287], [2.271, 3.666, 9.306], [-2.163, 3.901, 9.321], [-6.574, 3.612, 9.467], [0.861, 8.194, 11.778], [3.688, 8.523, 11.794], [-4.435, 7.552, 11.813], [8.148, 7.3, 11.862], [-2.082, 4.606, 11.862], [2.757, 3.416, 11.874], [-6.696, 3.161, 11.949], [-8.718, 4.474, 12.314], [-4.97, 4.841, 12.338], [-1.856, 8.382, 12.352], [-2.381, 1.775, 12.355], [4.513, 5.713, 12.354], [0.607, 5.253, 12.353], [2.192, 8.862, 14.217], [-5.386, 6.461, 14.218], [1.037, 3.699, 14.25], [0.482, 1.126, 14.273], [-7.883, 5.686, 14.279], [-3.43, 4.674, 14.279], [6.08, 5.288, 14.27], [-0.914, 5.487, 14.278], [-8.427, 3.07, 14.273], [-2.863, 7.242, 14.289], [-3.984, 2.111, 14.295], [3.557, 4.5, 14.296], [-1.454, 2.906, 14.307], [6.654, 7.848, 14.299], [1.622, 6.307, 14.307], [-2.273, 9.837, 14.311], [4.117, 7.088, 14.332], [-0.329, 8.057, 14.345], [-5.938, 3.878, 14.412], [3.661, 8.524, 16.481], [2.526, 3.373, 16.477], [1.153, 7.738, 16.483], [-1.938, 4.361, 16.488], [8.132, 7.526, 16.482], [-3.883, 6.144, 16.476], [0.017, 2.579, 16.487], [-5.826, 7.917, 16.488], [-3.322, 8.714, 16.5], [-6.971, 2.765, 16.527], [-6.403, 5.357, 16.521], [5.615, 6.741, 16.516], [-8.917, 4.557, 16.519], [-1.373, 6.928, 16.523], [-0.789, 9.514, 16.529], [3.09, 5.95, 16.531], [-4.453, 3.562, 16.542], [0.581, 5.151, 16.521], [-2.504, 1.79, 16.538], [1.495, 2.239, 18.73], [-7.43, 4.229, 18.706], [-6.856, 6.812, 18.705], [4.582, 5.616, 18.741], [-4.917, 5.017, 18.744], [-4.342, 7.594, 18.684], [7.099, 6.405, 18.691], [-2.962, 3.24, 18.724], [-2.404, 5.811, 18.699], [-1.828, 8.386, 18.76], [-1.255, 10.964, 18.705], [-1.023, 1.461, 18.728], [-0.446, 4.029, 18.71], [0.122, 6.606, 18.702], [0.689, 9.172, 18.727], [2.066, 4.822, 18.713], [2.643, 7.401, 18.719], [-5.482, 2.45, 18.747], [5.151, 8.194, 18.707], [-7.883, 5.677, 20.948], [-5.942, 3.902, 20.985], [-5.367, 6.479, 20.915], [6.072, 5.285, 20.948], [-3.435, 4.689, 20.955], [-2.854, 7.255, 20.938], [-2.278, 9.851, 20.942], [-1.478, 2.903, 20.965], [-0.91, 5.485, 20.926], [-0.338, 8.056, 20.959], [-8.459, 3.107, 20.911], [0.459, 1.127, 20.977], [1.03, 3.699, 20.917], [1.612, 6.27, 20.931], [2.173, 8.854, 20.939], [3.552, 4.49, 20.959], [4.123, 7.067, 20.958], [-3.993, 2.114, 20.944], [6.638, 7.86, 20.916]]}, "structure_relaxed_in_r2scan": {"lattice_angstrom": [[8.692, 7.528, 0.0], [-10.865, 3.764, 0.0], [0.341, 3.042, 39.192]], "species": ["Rh", "Rh", "Rh", "Rh", "Rh", "Rh", "Rh", "Rh", "Rh", "Rh", "Rh", "Rh", "Rh", "Rh", "Rh", "Rh", "Rh", "Rh", "Rh", "Rh", "Rh", "Rh", "Rh", "Rh", "Rh", "Rh", "Rh", "Rh", "Rh", "Rh", "Rh", "Rh", "Rh", "Rh", "Rh", "Rh", "Rh", "Rh", "Se", "Se", "Se", "Se", "Se", "Se", "Se", "Cd", "Cd", "Cd", "Cd", "Cd", "Cd", "Cd", "Se", "Se", "Se", "Se", "Se", "Se", "Se", "Cd", "Cd", "Cd", "Cd", "Cd", "Cd", "Cd", "Se", "Se", "Se", "Se", "Se", "Se", "Se", "Cd", "Cd", "Cd", "Cd", "Cd", "Cd", "Cd", "Se", "Se", "Se", "Se", "Se", "Se", "Se", "Cd", "Cd", "Cd", "Cd", "Cd", "Cd", "Cd", "Se", "Se", "Se", "Se", "Se", "Se", "Se", "Cd", "Cd", "Cd", "Cd", "Cd", "Cd", "Cd", "Se", "Se", "Se", "Se", "Se", "Se", "Se", "Cd", "Cd", "Cd", "Cd", "Cd", "Cd", "Cd", "Se", "Se", "Se", "Se", "Se", "Se", "Se", "Cd", "Cd", "Cd", "Cd", "Cd", "Cd", "Rh", "Se", "Se", "Se", "Se", "Se", "Se", "Rh", "Rh", "Rh", "Rh", "Rh", "Rh", "Rh", "Rh", "Rh", "Rh", "Rh", "Rh", "Rh", "Rh", "Rh", "Rh", "Rh", "Rh", "Rh", "Rh", "Rh", "Rh", "Rh", "Rh", "Rh", "Rh", "Rh", "Rh", "Rh", "Rh", "Rh", "Rh", "Rh", "Rh", "Rh", "Rh", "Rh", "Rh", "Rh", "Rh", "Rh", "Rh", "Rh", "Rh", "Rh", "Rh", "Rh", "Rh", "Rh", "Rh", "Rh", "Rh", "Rh", "Rh", "Rh", "Rh", "Rh", "Rh", "Rh", "Rh", "Rh", "Rh", "Rh", "Rh", "Rh", "Rh", "Rh", "Rh", "Rh", "Rh", "Rh", "Rh", "Rh", "Rh", "Rh", "Rh"], "cartesian_positions_angstrom": [[-1.711, 3.896, -16.086], [2.748, 2.912, -16.075], [-5.592, 7.463, -16.061], [-6.172, 4.893, -16.055], [1.385, 7.267, -16.041], [-0.568, 9.056, -16.039], [-1.14, 6.47, -16.039], [-2.278, 1.32, -16.03], [0.232, 2.121, -16.041], [-8.692, 4.104, -16.035], [-2.52, 10.82, -16.027], [-3.653, 5.675, -16.034], [3.891, 8.076, -16.024], [0.811, 4.69, -16.03], [3.33, 5.48, -16.037], [5.849, 6.279, -16.031], [-4.23, 3.103, -16.024], [1.962, 9.84, -16.012], [-3.084, 8.263, -16.016], [-0.978, 10.511, -13.838], [-4.099, 7.096, -13.837], [-7.227, 3.767, -13.851], [-0.8, 1.024, -13.861], [5.403, 7.746, -13.853], [2.866, 6.904, -13.839], [-4.679, 4.598, -13.872], [-2.725, 2.772, -13.842], [2.288, 4.394, -13.813], [0.918, 8.721, -13.843], [4.802, 5.136, -13.888], [-1.596, 7.911, -13.848], [-2.185, 5.358, -13.826], [0.368, 6.124, -13.828], [-0.215, 3.581, -13.842], [1.731, 1.793, -13.851], [-6.643, 6.348, -13.814], [-5.261, 1.981, -13.511], [-3.514, 9.711, -13.517], [-1.731, 3.886, -11.952], [-0.105, 7.596, -11.964], [2.666, 2.963, -11.923], [-2.288, 11.101, -11.93], [4.008, 7.762, -11.92], [-5.81, 3.724, -11.923], [-4.725, 8.354, -11.916], [2.17, 3.742, -9.379], [-2.18, 3.797, -9.298], [-4.367, 7.582, -9.309], [0.01, 7.502, -9.267], [-6.507, 3.772, -9.284], [4.336, 7.542, -9.222], [-2.178, 11.272, -9.215], [-8.685, 4.997, -8.431], [4.302, 5.028, -8.427], [-4.335, 5.076, -8.45], [-2.17, 8.755, -8.422], [-2.177, 1.28, -8.439], [0.039, 4.995, -8.441], [2.151, 8.802, -8.418], [-8.692, 5.018, -5.757], [4.346, 5.018, -5.757], [-4.346, 5.018, -5.757], [-2.173, 8.782, -5.757], [-2.173, 1.255, -5.757], [0.0, 5.018, -5.757], [2.173, 8.782, -5.757], [-6.519, 3.764, -4.877], [-4.346, 7.528, -4.877], [-2.173, 3.764, -4.877], [0.0, 7.528, -4.877], [0.0, 0.0, -4.877], [2.173, 3.764, -4.877], [4.346, 7.528, -4.877], [-6.519, 3.764, -2.212], [-4.346, 7.528, -2.212], [-2.173, 3.764, -2.212], [0.0, 7.528, -2.212], [0.0, 0.0, -2.212], [2.173, 3.764, -2.212], [4.346, 7.528, -2.212], [-8.692, 5.018, -1.332], [4.346, 5.018, -1.332], [-4.346, 5.018, -1.332], [-2.173, 8.782, -1.332], [-2.173, 1.255, -1.332], [0.0, 5.018, -1.332], [2.173, 8.782, -1.332], [-8.692, 5.018, 1.332], [4.346, 5.018, 1.332], [-4.346, 5.018, 1.332], [-2.173, 8.782, 1.332], [-2.173, 1.255, 1.332], [0.0, 5.018, 1.332], [2.173, 8.782, 1.332], [-6.519, 3.764, 2.212], [-4.346, 7.528, 2.212], [-2.173, 3.764, 2.212], [0.0, 7.528, 2.212], [0.0, 0.0, 2.212], [2.173, 3.764, 2.212], [4.346, 7.528, 2.212], [-6.519, 3.764, 4.877], [-4.346, 7.528, 4.877], [-2.173, 3.764, 4.877], [0.0, 7.528, 4.877], [0.0, 0.0, 4.877], [2.173, 3.764, 4.877], [4.346, 7.528, 4.877], [-8.692, 5.018, 5.757], [4.346, 5.018, 5.757], [-4.346, 5.018, 5.757], [-2.173, 8.782, 5.757], [-2.173, 1.255, 5.757], [0.0, 5.018, 5.757], [2.173, 8.782, 5.757], [-8.655, 4.89, 8.445], [4.355, 5.086, 8.419], [-4.482, 4.94, 8.444], [-2.135, 8.745, 8.42], [-2.21, 1.352, 8.429], [0.1, 5.0, 8.425], [2.174, 8.754, 8.348], [-4.358, 7.508, 9.236], [0.045, 7.502, 9.276], [4.346, 7.594, 9.301], [8.605, 7.504, 9.272], [2.271, 3.67, 9.285], [-2.161, 3.904, 9.296], [-6.565, 3.608, 9.445], [0.89, 8.169, 11.779], [3.721, 8.538, 11.799], [-4.418, 7.543, 11.855], [8.205, 7.353, 11.878], [-2.085, 4.574, 11.871], [2.71, 3.428, 11.889], [-6.674, 3.104, 11.976], [-8.672, 4.502, 12.298], [-4.972, 4.829, 12.339], [-1.821, 8.404, 12.377], [-2.375, 1.771, 12.337], [4.509, 5.702, 12.387], [0.58, 5.237, 12.34], [2.179, 8.86, 14.215], [-5.395, 6.45, 14.223], [1.026, 3.699, 14.262], [0.486, 1.124, 14.269], [-7.901, 5.691, 14.296], [-3.435, 4.681, 14.268], [6.065, 5.29, 14.28], [-0.92, 5.478, 14.271], [-8.43, 3.086, 14.297], [-2.864, 7.25, 14.278], [-3.984, 2.106, 14.303], [3.547, 4.491, 14.302], [-1.462, 2.904, 14.302], [6.653, 7.85, 14.274], [1.603, 6.304, 14.29], [-2.287, 9.848, 14.304], [4.101, 7.098, 14.339], [-0.325, 8.062, 14.354], [-5.949, 3.872, 14.416], [3.66, 8.522, 16.504], [2.518, 3.377, 16.502], [1.15, 7.739, 16.502], [-1.941, 4.358, 16.505], [8.129, 7.531, 16.502], [-3.884, 6.143, 16.481], [0.018, 2.577, 16.494], [-5.828, 7.918, 16.496], [-3.318, 8.72, 16.511], [-6.97, 2.772, 16.527], [-6.399, 5.358, 16.538], [5.612, 6.744, 16.521], [-8.916, 4.558, 16.538], [-1.372, 6.933, 16.525], [-0.794, 9.516, 16.542], [3.084, 5.944, 16.537], [-4.451, 3.564, 16.552], [0.576, 5.16, 16.527], [-2.503, 1.787, 16.54], [1.491, 2.242, 18.743], [-7.425, 4.227, 18.727], [-6.864, 6.811, 18.716], [4.579, 5.62, 18.741], [-4.918, 5.02, 18.743], [-4.344, 7.594, 18.688], [7.096, 6.406, 18.707], [-2.962, 3.24, 18.736], [-2.406, 5.814, 18.705], [-1.831, 8.387, 18.763], [-1.256, 10.96, 18.721], [-1.016, 1.459, 18.732], [-0.452, 4.029, 18.716], [0.114, 6.608, 18.712], [0.687, 9.174, 18.733], [2.064, 4.824, 18.727], [2.637, 7.404, 18.724], [-5.484, 2.453, 18.753], [5.148, 8.194, 18.714], [-7.885, 5.681, 20.949], [-5.942, 3.907, 20.981], [-5.368, 6.479, 20.918], [6.07, 5.286, 20.936], [-3.429, 4.692, 20.956], [-2.865, 7.259, 20.926], [-2.282, 9.85, 20.953], [-1.48, 2.906, 20.954], [-0.912, 5.484, 20.92], [-0.335, 8.06, 20.952], [-8.458, 3.11, 20.922], [0.46, 1.129, 20.971], [1.028, 3.703, 20.922], [1.604, 6.278, 20.924], [2.176, 8.856, 20.941], [3.546, 4.49, 20.944], [4.126, 7.073, 20.943], [-3.993, 2.118, 20.934], [6.64, 7.862, 20.918]]}}, {"contact_face": "(110)", "contact_strains_percent": [-0.9, -2.9], "area_angstrom2": 98.1, "formula": "Cd41Rh102Se46", "electron_barrier_eV": 0.15, "hole_barrier_eV": 1.26, "interface_energy_J_per_m2": 1.15, "rough_electron_barrier_at_the_opposite_face_eV": 0.02, "depth_of_the_deepest_atom_whose_bonding_differs_from_the_bulks_angstrom": 4.3, "k_mesh": [4, 2, 1], "largest_force_eV_per_angstrom": 0.112, "relaxation_settled": true, "thickest_mixed_layer_angstrom": 0.8, "contact_atoms": 102, "contact_atoms_over_3.6_angstrom_from_the_semiconductors": 62, "structure_from_the_learned_potential": {"lattice_angstrom": [[6.519, 3.764, 0.0], [-6.519, 11.292, 0.0], [0.246, 0.466, 38.497]], "species": ["Rh", "Rh", "Rh", "Rh", "Rh", "Rh", "Rh", "Rh", "Rh", "Rh", "Rh", "Rh", "Rh", "Rh", "Rh", "Rh", "Rh", "Rh", "Rh", "Rh", "Rh", "Rh", "Rh", "Rh", "Rh", "Rh", "Rh", "Rh", "Rh", "Se", "Rh", "Se", "Se", "Se", "Rh", "Se", "Se", "Cd", "Cd", "Cd", "Cd", "Cd", "Cd", "Se", "Se", "Se", "Se", "Se", "Se", "Cd", "Cd", "Cd", "Cd", "Cd", "Cd", "Se", "Se", "Se", "Se", "Se", "Se", "Cd", "Cd", "Cd", "Cd", "Cd", "Cd", "Se", "Se", "Se", "Se", "Se", "Se", "Cd", "Cd", "Cd", "Cd", "Cd", "Cd", "Se", "Se", "Se", "Se", "Se", "Se", "Cd", "Cd", "Cd", "Cd", "Cd", "Cd", "Se", "Se", "Se", "Se", "Se", "Se", "Cd", "Cd", "Cd", "Cd", "Cd", "Cd", "Se", "Se", "Se", "Se", "Se", "Se", "Se", "Se", "Cd", "Cd", "Rh", "Cd", "Cd", "Cd", "Se", "Se", "Rh", "Rh", "Rh", "Rh", "Rh", "Rh", "Rh", "Rh", "Rh", "Rh", "Rh", "Rh", "Rh", "Rh", "Rh", "Rh", "Rh", "Rh", "Rh", "Rh", "Rh", "Rh", "Rh", "Rh", "Rh", "Rh", "Rh", "Rh", "Rh", "Rh", "Rh", "Rh", "Rh", "Rh", "Rh", "Rh", "Rh", "Rh", "Rh", "Rh", "Rh", "Rh", "Rh", "Rh", "Rh", "Rh", "Rh", "Rh", "Rh", "Rh", "Rh", "Rh", "Rh", "Rh", "Rh", "Rh", "Rh", "Rh", "Rh", "Rh", "Rh", "Rh", "Rh", "Rh", "Rh", "Rh", "Rh", "Rh", "Rh", "Rh"], "cartesian_positions_angstrom": [[0.652, 13.052, -15.44], [1.965, 10.791, -15.406], [5.871, 4.021, -15.418], [2.586, 2.111, -15.419], [-1.333, 8.906, -15.403], [-2.621, 11.164, -15.394], [4.569, 6.281, -15.388], [1.286, 4.379, -15.382], [3.272, 8.539, -15.367], [-0.018, 6.648, -15.364], [-0.312, 10.986, -14.122], [2.265, 6.46, -14.13], [-1.622, 13.259, -14.125], [0.972, 8.738, -14.004], [0.318, 2.3, -14.014], [3.598, 4.2, -14.028], [-3.61, 9.08, -14.032], [-4.92, 11.34, -14.02], [-0.963, 4.591, -13.961], [-2.284, 6.847, -13.989], [0.57, 13.005, -12.711], [-1.331, 9.017, -12.695], [2.659, 2.078, -12.725], [4.492, 6.234, -12.636], [3.184, 8.469, -12.606], [1.41, 4.438, -12.593], [1.904, 10.78, -12.504], [5.82, 3.967, -12.463], [0.101, 6.776, -12.459], [-3.804, 10.452, -12.043], [-1.712, 11.712, -11.912], [0.275, 2.379, -11.567], [-2.269, 6.704, -11.555], [2.319, 6.416, -11.441], [-0.918, 4.58, -11.288], [0.033, 10.221, -11.149], [4.315, 2.659, -11.129], [0.036, 7.607, -9.556], [-6.41, 11.268, -9.664], [-2.048, 11.376, -9.129], [2.26, 3.757, -9.065], [-4.294, 7.591, -9.385], [4.147, 7.429, -9.169], [0.147, 12.676, -8.392], [2.158, 1.205, -8.422], [2.112, 8.851, -8.401], [-2.124, 8.797, -8.436], [4.48, 4.974, -8.386], [-0.016, 5.038, -8.645], [0.0, 12.546, -5.757], [2.173, 1.255, -5.757], [2.173, 8.782, -5.757], [-2.173, 8.782, -5.757], [4.346, 5.018, -5.757], [0.0, 5.018, -5.757], [2.173, 11.292, -4.877], [-2.173, 11.292, -4.877], [4.346, 7.528, -4.877], [0.0, 7.528, -4.877], [0.0, 0.0, -4.877], [2.173, 3.764, -4.877], [2.173, 11.292, -2.212], [-2.173, 11.292, -2.212], [4.346, 7.528, -2.212], [0.0, 7.528, -2.212], [0.0, 0.0, -2.212], [2.173, 3.764, -2.212], [0.0, 12.546, -1.332], [2.173, 1.255, -1.332], [2.173, 8.782, -1.332], [-2.173, 8.782, -1.332], [4.346, 5.018, -1.332], [0.0, 5.018, -1.332], [0.0, 12.546, 1.332], [2.173, 1.255, 1.332], [2.173, 8.782, 1.332], [-2.173, 8.782, 1.332], [4.346, 5.018, 1.332], [0.0, 5.018, 1.332], [2.173, 11.292, 2.212], [-2.173, 11.292, 2.212], [4.346, 7.528, 2.212], [0.0, 7.528, 2.212], [0.0, 0.0, 2.212], [2.173, 3.764, 2.212], [2.173, 11.292, 4.877], [-2.173, 11.292, 4.877], [4.346, 7.528, 4.877], [0.0, 7.528, 4.877], [0.0, 0.0, 4.877], [2.173, 3.764, 4.877], [0.0, 12.546, 5.757], [2.173, 1.255, 5.757], [2.173, 8.782, 5.757], [-2.173, 8.782, 5.757], [4.346, 5.018, 5.757], [0.0, 5.018, 5.757], [-0.01, 12.604, 8.402], [2.194, 1.251, 8.368], [2.066, 8.719, 8.438], [-2.104, 8.725, 8.394], [4.238, 5.007, 8.358], [-0.004, 5.04, 8.476], [-0.058, 0.117, 9.208], [-4.345, 7.51, 9.226], [-2.186, 3.729, 9.258], [-2.16, 11.266, 9.328], [2.191, 3.684, 9.377], [-0.04, 7.563, 9.582], [-4.364, 10.443, 11.612], [-0.367, 12.766, 11.638], [-1.726, 2.982, 11.771], [2.838, 2.621, 11.823], [-2.262, 11.43, 11.85], [-0.829, 8.977, 11.908], [-0.366, 0.646, 11.861], [-4.366, 7.553, 11.853], [1.397, 5.125, 12.474], [-3.036, 5.263, 12.467], [0.542, 2.801, 13.538], [3.819, 4.696, 13.539], [-4.636, 11.829, 13.538], [-1.412, 13.702, 13.548], [-3.329, 9.524, 13.561], [-0.068, 11.408, 13.567], [-0.769, 5.059, 13.582], [2.527, 6.966, 13.584], [-2.066, 7.275, 13.68], [1.254, 9.193, 13.681], [-0.412, 0.718, 14.868], [2.838, 2.604, 14.91], [-1.058, 9.358, 14.935], [-5.628, 9.75, 14.926], [-1.712, 2.968, 14.943], [0.228, 7.133, 14.966], [-2.367, 11.621, 14.934], [-4.33, 7.502, 14.97], [1.537, 4.862, 14.971], [-3.017, 5.229, 15.092], [-4.648, 11.823, 16.259], [-1.396, 13.701, 16.255], [-3.357, 9.567, 16.281], [-0.087, 11.455, 16.277], [0.554, 2.78, 16.293], [3.836, 4.674, 16.291], [-0.73, 5.046, 16.336], [2.515, 6.919, 16.33], [1.196, 9.179, 16.365], [-2.028, 7.318, 16.365], [0.241, 7.115, 17.707], [-3.024, 5.232, 17.707], [-1.071, 9.388, 17.669], [-4.333, 7.498, 17.681], [-2.371, 11.639, 17.667], [-5.635, 9.754, 17.662], [2.849, 2.6, 17.644], [-0.414, 0.71, 17.644], [1.549, 4.852, 17.684], [-1.718, 2.969, 17.679], [-2.045, 7.306, 19.032], [1.215, 9.188, 19.049], [-3.351, 9.566, 19.021], [-0.09, 11.448, 19.028], [-4.654, 11.821, 19.009], [-1.392, 13.704, 19.016], [0.565, 2.786, 19.007], [3.825, 4.668, 19.026], [-0.738, 5.042, 19.026], [2.522, 6.924, 19.028], [-4.325, 7.492, 20.375], [-1.066, 9.373, 20.381], [-5.629, 9.754, 20.38], [-2.373, 11.633, 20.362], [-0.414, 0.719, 20.355], [2.844, 2.602, 20.364], [-1.716, 2.977, 20.39], [1.542, 4.856, 20.4], [-3.018, 5.234, 20.414], [0.238, 7.115, 20.395], [-0.092, 11.438, 21.731], [-3.343, 9.564, 21.726], [-1.401, 13.703, 21.723], [-4.648, 11.824, 21.718], [3.827, 4.673, 21.752], [0.558, 2.784, 21.735], [2.515, 6.926, 21.737], [-0.733, 5.05, 21.754], [1.219, 9.185, 21.769], [-2.044, 7.302, 21.751]]}, "structure_relaxed_in_r2scan": {"lattice_angstrom": [[6.519, 3.764, 0.0], [-6.519, 11.292, 0.0], [0.247, 0.474, 38.477]], "species": ["Rh", "Rh", "Rh", "Rh", "Rh", "Rh", "Rh", "Rh", "Rh", "Rh", "Rh", "Rh", "Rh", "Rh", "Rh", "Rh", "Rh", "Rh", "Rh", "Rh", "Rh", "Rh", "Rh", "Rh", "Rh", "Rh", "Rh", "Rh", "Rh", "Se", "Rh", "Se", "Se", "Se", "Rh", "Se", "Se", "Cd", "Cd", "Cd", "Cd", "Cd", "Cd", "Se", "Se", "Se", "Se", "Se", "Se", "Cd", "Cd", "Cd", "Cd", "Cd", "Cd", "Se", "Se", "Se", "Se", "Se", "Se", "Cd", "Cd", "Cd", "Cd", "Cd", "Cd", "Se", "Se", "Se", "Se", "Se", "Se", "Cd", "Cd", "Cd", "Cd", "Cd", "Cd", "Se", "Se", "Se", "Se", "Se", "Se", "Cd", "Cd", "Cd", "Cd", "Cd", "Cd", "Se", "Se", "Se", "Se", "Se", "Se", "Cd", "Cd", "Cd", "Cd", "Cd", "Cd", "Se", "Se", "Se", "Se", "Se", "Se", "Se", "Se", "Cd", "Cd", "Rh", "Cd", "Cd", "Cd", "Se", "Se", "Rh", "Rh", "Rh", "Rh", "Rh", "Rh", "Rh", "Rh", "Rh", "Rh", "Rh", "Rh", "Rh", "Rh", "Rh", "Rh", "Rh", "Rh", "Rh", "Rh", "Rh", "Rh", "Rh", "Rh", "Rh", "Rh", "Rh", "Rh", "Rh", "Rh", "Rh", "Rh", "Rh", "Rh", "Rh", "Rh", "Rh", "Rh", "Rh", "Rh", "Rh", "Rh", "Rh", "Rh", "Rh", "Rh", "Rh", "Rh", "Rh", "Rh", "Rh", "Rh", "Rh", "Rh", "Rh", "Rh", "Rh", "Rh", "Rh", "Rh", "Rh", "Rh", "Rh", "Rh", "Rh", "Rh", "Rh", "Rh", "Rh", "Rh"], "cartesian_positions_angstrom": [[0.636, 13.036, -15.441], [1.961, 10.785, -15.4], [5.866, 4.013, -15.415], [2.597, 2.104, -15.403], [-1.33, 8.912, -15.386], [-2.617, 11.163, -15.445], [4.55, 6.267, -15.397], [1.3, 4.38, -15.398], [3.25, 8.523, -15.379], [-0.006, 6.652, -15.386], [-0.326, 10.994, -14.114], [2.266, 6.454, -14.093], [-1.616, 13.236, -14.115], [0.943, 8.74, -13.992], [0.319, 2.303, -14.039], [3.599, 4.167, -14.009], [-3.613, 9.083, -14.044], [-4.914, 11.328, -14.046], [-0.968, 4.585, -13.996], [-2.27, 6.842, -14.013], [0.58, 13.009, -12.685], [-1.345, 9.009, -12.659], [2.645, 2.06, -12.688], [4.515, 6.244, -12.676], [3.203, 8.476, -12.65], [1.368, 4.416, -12.643], [1.906, 10.772, -12.532], [5.82, 3.973, -12.473], [0.088, 6.744, -12.476], [-3.786, 10.47, -12.054], [-1.692, 11.719, -11.846], [0.278, 2.372, -11.553], [-2.287, 6.703, -11.55], [2.327, 6.384, -11.464], [-0.948, 4.56, -11.271], [0.058, 10.223, -11.156], [4.332, 2.673, -11.137], [0.049, 7.602, -9.624], [-6.422, 11.277, -9.651], [-2.063, 11.36, -9.134], [2.265, 3.767, -9.122], [-4.302, 7.592, -9.384], [4.181, 7.463, -9.137], [0.14, 12.677, -8.371], [2.156, 1.219, -8.412], [2.106, 8.853, -8.389], [-2.115, 8.778, -8.428], [4.478, 4.986, -8.371], [0.018, 5.064, -8.592], [0.0, 12.546, -5.757], [2.173, 1.255, -5.757], [2.173, 8.782, -5.757], [-2.173, 8.782, -5.757], [4.346, 5.018, -5.757], [0.0, 5.018, -5.757], [2.173, 11.292, -4.877], [-2.173, 11.292, -4.877], [4.346, 7.528, -4.877], [0.0, 7.528, -4.877], [0.0, 0.0, -4.877], [2.173, 3.764, -4.877], [2.173, 11.292, -2.212], [-2.173, 11.292, -2.212], [4.346, 7.528, -2.212], [0.0, 7.528, -2.212], [0.0, 0.0, -2.212], [2.173, 3.764, -2.212], [0.0, 12.546, -1.332], [2.173, 1.255, -1.332], [2.173, 8.782, -1.332], [-2.173, 8.782, -1.332], [4.346, 5.018, -1.332], [0.0, 5.018, -1.332], [0.0, 12.546, 1.332], [2.173, 1.255, 1.332], [2.173, 8.782, 1.332], [-2.173, 8.782, 1.332], [4.346, 5.018, 1.332], [0.0, 5.018, 1.332], [2.173, 11.292, 2.212], [-2.173, 11.292, 2.212], [4.346, 7.528, 2.212], [0.0, 7.528, 2.212], [0.0, 0.0, 2.212], [2.173, 3.764, 2.212], [2.173, 11.292, 4.877], [-2.173, 11.292, 4.877], [4.346, 7.528, 4.877], [0.0, 7.528, 4.877], [0.0, 0.0, 4.877], [2.173, 3.764, 4.877], [0.0, 12.546, 5.757], [2.173, 1.255, 5.757], [2.173, 8.782, 5.757], [-2.173, 8.782, 5.757], [4.346, 5.018, 5.757], [0.0, 5.018, 5.757], [0.006, 12.615, 8.424], [2.189, 1.25, 8.377], [2.071, 8.721, 8.455], [-2.106, 8.713, 8.403], [4.244, 5.023, 8.372], [-0.0, 5.036, 8.491], [-0.059, 0.122, 9.2], [-4.338, 7.504, 9.232], [-2.188, 3.738, 9.284], [-2.159, 11.263, 9.279], [2.192, 3.694, 9.357], [-0.035, 7.552, 9.561], [-4.357, 10.44, 11.639], [-0.362, 12.755, 11.654], [-1.727, 2.976, 11.823], [2.853, 2.611, 11.825], [-2.276, 11.456, 11.828], [-0.839, 9.01, 11.903], [-0.361, 0.63, 11.902], [-4.369, 7.557, 11.898], [1.396, 5.098, 12.479], [-3.034, 5.269, 12.526], [0.556, 2.806, 13.545], [3.818, 4.691, 13.549], [-4.615, 11.841, 13.556], [-1.426, 13.683, 13.566], [-3.31, 9.544, 13.581], [-0.096, 11.401, 13.586], [-0.755, 5.068, 13.609], [2.499, 6.949, 13.616], [-2.041, 7.298, 13.677], [1.232, 9.187, 13.674], [-0.413, 0.717, 14.859], [2.842, 2.611, 14.916], [-1.052, 9.353, 14.946], [-5.629, 9.756, 14.967], [-1.708, 2.963, 14.953], [0.23, 7.13, 14.978], [-2.365, 11.624, 14.979], [-4.34, 7.517, 14.95], [1.536, 4.863, 15.003], [-3.018, 5.232, 15.055], [-4.661, 11.828, 16.283], [-1.393, 13.712, 16.281], [-3.347, 9.563, 16.309], [-0.089, 11.447, 16.304], [0.561, 2.789, 16.321], [3.829, 4.675, 16.318], [-0.741, 5.045, 16.351], [2.52, 6.926, 16.345], [1.206, 9.183, 16.372], [-2.033, 7.311, 16.374], [0.242, 7.118, 17.717], [-3.024, 5.236, 17.704], [-1.068, 9.381, 17.673], [-4.33, 7.498, 17.678], [-2.367, 11.642, 17.663], [-5.636, 9.753, 17.663], [2.85, 2.598, 17.647], [-0.416, 0.715, 17.649], [1.547, 4.856, 17.692], [-1.717, 2.968, 17.684], [-2.047, 7.304, 19.034], [1.214, 9.186, 19.052], [-3.35, 9.564, 19.01], [-0.085, 11.452, 19.022], [-4.656, 11.826, 18.998], [-1.391, 13.707, 19.012], [0.562, 2.786, 19.015], [3.824, 4.67, 19.036], [-0.739, 5.043, 19.038], [2.522, 6.926, 19.026], [-4.326, 7.493, 20.37], [-1.066, 9.376, 20.371], [-5.621, 9.762, 20.365], [-2.378, 11.63, 20.348], [-0.416, 0.722, 20.355], [2.845, 2.603, 20.35], [-1.713, 2.98, 20.384], [1.536, 4.856, 20.395], [-3.016, 5.24, 20.408], [0.234, 7.114, 20.391], [-0.089, 11.44, 21.709], [-3.348, 9.567, 21.707], [-1.398, 13.705, 21.703], [-4.649, 11.821, 21.697], [3.83, 4.67, 21.725], [0.564, 2.785, 21.728], [2.516, 6.928, 21.724], [-0.738, 5.048, 21.752], [1.216, 9.195, 21.74], [-2.045, 7.31, 21.742]]}}], "notes_on_the_results": {"notes": ["in cells 1, 2, 3 and 4 the two interfaces together are rich in the semiconductor's anions, as the search could choose among a face's endings and add atoms; a real contact with fewer to draw on could have another barrier", "at electron barriers under 0.16 eV the Fermi level is inside r²SCAN's own conduction band, whose electrons may hold the barrier up", "the search could add or remove atoms at the chemical potentials given, as if from a reservoir, and the interface energy includes what that gained; had the two crystals been their only source, with pure elements left over, the same cells would give 1.49 J/m², or less if those elements reacted in turn", "the calculated gap is 0.2 to 0.4 eV narrower than the measured one"]}, "run_times": ["structure search with the learned potential PET-MAD, 8 runs (93 to 218 atoms): 554 to 1,297 s each on 16 vCPUs (AMD EPYC, Intel Xeon).", "r²SCAN relaxation in our DFT code (153 atoms): 382 s on 16 vCPUs (AMD EPYC).", "r²SCAN single point in our DFT code (153 atoms): 1,005 s on 60 vCPUs (Intel Xeon).", "r²SCAN relaxation in our DFT code, 3 runs (189 to 218 atoms): 199 to 605 s each on 60 vCPUs (AMD EPYC).", "r²SCAN single point in our DFT code, 3 runs (189 to 218 atoms): 325 to 580 s each on 60 vCPUs (AMD EPYC, Intel Xeon)."]}